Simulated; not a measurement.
{"formula": "Na2BaAs4", "space_group": "C2/c", "property": "electric field gradients and quadrupole couplings", "method": {"name": "r²SCAN+rVV10", "program": "dft", "known_error": "In our tests on 74 crystals, 83 quadrupole couplings of various elements lay typically 10% from the measured ones, and within 25% four times in five, though small ones can be far off."}, "notes": ["The gradients are for atoms at rest. Vzz is the tensor's principal value of largest size. A coupling is the size of eQVzz/h, for the isotope's tabulated quadrupole moment Q (Stone, IAEA, INDC(NDS)-0833, 2021). A site's number counts its element's sites in the structure's order."], "caution": "Some of these results are doubtful; see the notes after them.", "values": {"sites": {"Na": {"Vzz_1e21_V_per_m2": -0.5, "asymmetry": 0.9, "isotope": "23Na", "quadrupole_coupling_size_MHz": 1.25, "highest_NQR_line_MHz": 0.702}, "Ba": {"Vzz_1e21_V_per_m2": 9.35, "asymmetry": 0.94, "isotope": "137Ba", "quadrupole_coupling_size_MHz": 53.3, "highest_NQR_line_MHz": 30.3}, "As1": {"Vzz_1e21_V_per_m2": -24.9, "asymmetry": 0.44, "Vzz_axis": "at 87° to its shortest bond (to As)", "isotope": "75As", "quadrupole_coupling_size_MHz": 187, "highest_NQR_line_MHz": 96.7}, "As2": {"Vzz_1e21_V_per_m2": -31.5, "asymmetry": 0.5, "Vzz_axis": "at 88° to its shortest bond (to As)", "isotope": "75As", "quadrupole_coupling_size_MHz": 237, "highest_NQR_line_MHz": 123}}}, "structure": {"cell": {"a": 19.18, "b": 5.71, "c": 6.959, "beta": 105.17}, "sites": [["Na", "8f", 0.1985, 0.0975, 0.1428], ["Ba", "4e", 0, 0.2358, 0.25], ["As", "8f", 0.1001, 0.296, 0.712], ["As", "8f", 0.1661, 0.4159, 0.4737]], "relaxed_in": "r²SCAN+rVV10", "starting_structure": "a calculated one from the Alexandria database"}, "ground_state": {"method": "r²SCAN+rVV10", "program": "dft", "energy_above_hull_meV_per_atom": 56, "magnetic_order": "none"}, "notes_on_the_results": {"notes": ["By Löwdin's projections, As1's p orbital along the axis of Vzz holds 1.55 electrons, and the two across it 1.07 each on average; As2's p orbital along the axis of Vzz holds 1.62 electrons, and the two across it 1.04 each on average. These counts move charge from anions to cations, so they compare only between sites with like neighbours, and to about 0.03 electron. In our tests such counts followed large changes of a gradient, but not always those of about 10%.", "Where the asymmetry is near 1, Vzz's sign and axis say little.", "The remaining notes are on the crystal's structure and ground state.", "In r²SCAN+rVV10, a gap as narrow as this crystal's is often half the real one, or less."]}, "run_times": {"this_property": ["r²SCAN+rVV10 single point with electric field gradients (14 atoms, 120 k-points): 14 s on 16 vCPUs (Intel Xeon).", "r²SCAN+rVV10 single point (14 atoms, 120 k-points): 13 s on 16 vCPUs (AMD EPYC).", "Together these used 7.2 vCPU-minutes."]}}